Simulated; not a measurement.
{"formula": "Zr2FeNi3", "space_group": "R-3m", "property": "relaxed structure and formation energy", "method": {"name": "r²SCAN", "program": "dft", "known_error": "On magnetic metals in our tests, it missed measured formation enthalpies by 0.08 eV per atom and volumes by 2% on average. Its competing phases and elements may have used any of our builds. Put on one zero, their energies agreed within 0.13 meV per atom in nine of ten, but about one magnetic run in fifty ended in another state."}, "notes": ["A learned potential took the relaxation's first steps, and DFT finished it. No distortion of lower symmetry was looked for, except any that an order of spins or orbitals brings, so the crystal may be unstable against one.", "The hull is built from a list of measured and predicted phases of these elements, in the same method. Most of those were relaxed by a learned potential and then loosely by DFT, which in a few left the potential's cell as it was.", "In our tests the cohesive energies of 22 transition metals missed by 0.4 eV per atom on average, and a compound carries its elements' errors in proportion.", "The states at the Fermi level are averaged over about 0.1 eV.", "The formation energy is relative to ω-Zr (lower in r²SCAN than its usual form), ferromagnetic bcc Fe and ferromagnetic fcc Ni.", "Our list of phases has no other structure of this formula, so none was compared.", "r²SCAN puts the magnetic metals Cr, Fe and Co too low in energy beside many of their compounds, so one that has been made can seem unstable, most of all where that element is among its competing phases. In our tests, the formation energies of CoSb, Co₂P, Zr₂Co, HfCo₂, FeGe, FeSi and Cr₃Si lay about 0.1 to 0.2 eV per atom above measured ones, but those of Pt's alloys with Cr or Fe (CrPt₃, FePt, FePt₃ and Fe₃Pt) lay about as far below.", "r²SCAN can give a metal moments that are too large, or that the real one lacks, and can choose the wrong order."], "values": {"formation_energy_eV_per_atom": -0.302, "energy_above_hull_meV_per_atom": 83, "cohesive_energy_eV_per_atom": 5.3, "band_gap_eV": 0.0, "states_at_fermi_level_per_eV_per_atom": 0.94, "unenhanced_sommerfeld_coefficient_mJ_per_K2_per_mol_of_atoms": 2.22, "density_g_per_cm3": 8.08, "volume_Å3_per_atom": 14.19, "magnetic_order": "ferromagnetic", "kind_of_order_is_decided_in_this_method": true, "net_moment_μB_per_formula_unit": 2.52, "dimensions_of_bonding": 3, "is_polar": false, "nearest_neighbours_Å": {"Fe–Ni": 2.45, "Zr–Ni": 2.84}, "neighbours": {"Zr": "9 Ni (3 at 2.84 and 6 at 2.91 Å), 3 Fe at 2.92 Å and 4 Zr (1 at 3.02 and 3 at 3.03 Å)", "Fe": "6 Ni at 2.45 Å and 6 Zr at 2.92 Å [icosahedron]", "Ni": "2 Fe at 2.45 Å, 4 Ni at 2.49 Å and 6 Zr (2 at 2.84 and 4 at 2.91 Å) [icosahedron]"}, "lowest_mixture_of_other_formulas": [{"formula": "ZrNi3", "space_group": "P6_3/mmc", "share_of_atoms": 0.5, "formation_energy_eV_per_atom": -0.441, "structure_is_from": "the Materials Project"}, {"formula": "ZrFe2", "space_group": "Fd-3m", "share_of_atoms": 0.25, "formation_energy_eV_per_atom": -0.199, "structure_is_from": "the Materials Project"}, {"formula": "ZrNi", "space_group": "Cmcm", "share_of_atoms": 0.25, "formation_energy_eV_per_atom": -0.456, "structure_is_from": "the Materials Project"}], "energy_above_that_mixture_meV_per_atom": 83}, "structure": {"cell": {"a": 4.983, "c": 11.877}, "sites": [["Zr", "6c", 0, 0, 0.3731], ["Fe", "3a", 0, 0, 0], ["Ni", "9d", 0.5, 0, 0.5]], "relaxed_in": "r²SCAN", "before_relaxation": {"source": "a guess, made by putting other elements into another crystal's structure, and relaxing or resizing it with learned potentials", "space_group": "R-3m", "cell": {"a": 4.98, "c": 11.886}, "sites": [["Zr", "6c", 0, 0, 0.3726], ["Fe", "3a", 0, 0, 0], ["Ni", "9d", 0.5, 0, 0.5]]}}, "notes_on_the_results": {"notes": ["The relaxed crystal is itself among the listed phases, one built by analogy with a form of Zr₂FeCo₃."]}, "run_times": {"relaxation_and_ground_state": ["The learned potential PET-OMat, first guess at the structure, which DFT may not use (6 atoms): 9 s on 4 vCPUs (Intel Xeon).", "r²SCAN single point (6 atoms, 5×5×5 k-mesh, spin-polarised): 11 s on 4 vCPUs (AMD EPYC).", "r²SCAN relaxation, 4 runs (spin-polarised): from 13 s (6 atoms, 448 k-points, 5 steps) to 56 s (24 atoms, 120 k-points, 5 steps) on 16 vCPUs, summing to 1.9 min.", "r²SCAN single point, 5 runs: from 6 s (6 atoms, 8×8×8 k-mesh, light settings) to 23 s (6 atoms, 10×10×10 k-mesh, spin-polarised) on 4 vCPUs (AMD EPYC), summing to 67 s.", "r²SCAN single point, 6 runs (spin-polarised): from 11 s (12 atoms, 256 k-points, light settings) to 2.1 min (12 atoms, 864 k-points) on 16 vCPUs, summing to 5.3 min.", "r²SCAN single point with band energies (6 atoms, 12×12×12 k-mesh, bands at 278 k-points, spin-polarised): 17 s on 16 vCPUs (AMD EPYC).", "Together these used 2.1 vCPU-hours."]}}